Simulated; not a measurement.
{"formula": "VCoRhZn", "space_group": "F-43m", "property": "relaxed structure and formation energy", "method": {"name": "r²SCAN", "program": "dft", "known_error": "On magnetic metals in our tests, it missed measured formation enthalpies by 0.08 eV per atom and volumes by 2% on average. Its competing phases and elements may have used any of our builds. Put on one zero, their energies agreed within 0.13 meV per atom in nine of ten, but about one magnetic run in fifty ended in another state."}, "notes": ["A learned potential took the relaxation's first steps, and DFT finished it. No distortion of lower symmetry was looked for, except any that an order of spins or orbitals brings, so the crystal may be unstable against one.", "The hull is built from a list of measured and predicted phases of these elements, in the same method. Most of those were relaxed by a learned potential and then loosely by DFT, which in a few left the potential's cell as it was.", "In our tests the cohesive energies of 22 transition metals missed by 0.4 eV per atom on average, and a compound carries its elements' errors in proportion.", "The states at the Fermi level are averaged over about 0.1 eV.", "Our list of phases has no other structure of this formula, so none was compared.", "r²SCAN puts the magnetic metals Cr, Fe and Co too low in energy beside many of their compounds, so one that has been made can seem unstable, most of all where that element is among its competing phases. In our tests, the formation energies of CoSb, Co₂P, Zr₂Co, HfCo₂, FeGe, FeSi and Cr₃Si lay about 0.1 to 0.2 eV per atom above measured ones, but those of Pt's alloys with Cr or Fe (CrPt₃, FePt, FePt₃ and Fe₃Pt) lay about as far below.", "r²SCAN can give a metal moments that are too large, or that the real one lacks, and can choose the wrong order."], "caution": "Some of these results are doubtful; see the notes after them.", "values": {"formation_energy_eV_per_atom": -0.317, "energy_above_hull_meV_per_atom": 26, "cohesive_energy_eV_per_atom": 4.39, "band_gap_eV": 0.0, "states_at_fermi_level_per_eV_per_atom": 0.43, "unenhanced_sommerfeld_coefficient_mJ_per_K2_per_mol_of_atoms": 1.01, "density_g_per_cm3": 9.14, "volume_Å3_per_atom": 12.64, "magnetic_order": "antiferromagnetic", "kind_of_order_is_decided_in_this_method": true, "net_moment_μB_per_formula_unit": 0.0, "dimensions_of_bonding": 3, "is_polar": false, "nearest_neighbours_Å": {"Co–Zn": 2.54, "V–Co": 2.54, "V–Rh": 2.54}, "neighbours": {"V": "4 Co at 2.54 Å, 4 Rh at 2.54 Å and 6 Zn at 2.93 Å", "Co": "4 V at 2.54 Å, 4 Zn at 2.54 Å and 6 Rh at 2.93 Å", "Rh": "4 V at 2.54 Å, 4 Zn at 2.54 Å and 6 Co at 2.93 Å", "Zn": "4 Co at 2.54 Å, 4 Rh at 2.54 Å and 6 V at 2.93 Å"}, "lowest_mixture_of_other_formulas": [{"formula": "VRh3Zn2", "space_group": "Cmmm", "share_of_atoms": 0.5, "formation_energy_eV_per_atom": -0.531, "structure_is_by_analogy": true}, {"formula": "VCo2Zn", "space_group": "Fm-3m", "share_of_atoms": 0.333, "formation_energy_eV_per_atom": -0.155, "structure_is_from": "the Materials Project"}, {"formula": "VCo", "space_group": "Pm-3m", "share_of_atoms": 0.167, "formation_energy_eV_per_atom": -0.155, "structure_is_from": "the Materials Project"}], "energy_above_that_mixture_meV_per_atom": 26}, "structure": {"cell": {"a": 5.87}, "sites": [["V", "4a", 0, 0, 0], ["Co", "4c", 0.25, 0.25, 0.25], ["Rh", "4d", 0.75, 0.75, 0.75], ["Zn", "4b", 0.5, 0.5, 0.5]], "relaxed_in": "r²SCAN", "before_relaxation": {"source": "a calculated one from the Open Quantum Materials Database", "space_group": "F-43m", "cell": {"a": 5.876}, "sites": [["V", "4a", 0, 0, 0], ["Co", "4c", 0.25, 0.25, 0.25], ["Rh", "4d", 0.75, 0.75, 0.75], ["Zn", "4b", 0.5, 0.5, 0.5]]}}, "notes_on_the_results": {"notes": ["The formation energy is relative to bcc V, ferromagnetic fcc Co (lower in r²SCAN than its usual form), fcc Rh and hcp Zn.", "In its magnetic order, a distortion strains the crystal by up to 0.3%, which is averaged out in the structure that is given."]}, "run_times": {"relaxation_and_ground_state": ["The learned potential PET-OMat, first guess at the structure, which DFT may not use (4 atoms): 7 s on 4 vCPUs (AMD EPYC).", "r²SCAN single point, 7 runs: from 4 s (4 atoms, 1,024 k-points, light settings) to 52 s (8 atoms, 864 k-points, spin-polarised) on 4 vCPUs (Intel Xeon), summing to 3.0 min.", "r²SCAN single point (16 atoms, 256 k-points, spin-polarised, light settings): 24 s on 16 vCPUs (Intel Xeon).", "r²SCAN relaxation (4 atoms, 9×9×9 k-mesh, spin-polarised, 4 steps): 9 s on 4 vCPUs (Intel Xeon).", "r²SCAN relaxation, 2 runs (spin-polarised, 4 steps): 10 s (4 atoms, 16×16×16 k-mesh) and 24 s (8 atoms, 864 k-points) on 16 vCPUs (Intel Xeon).", "r²SCAN single point with band energies (8 atoms, 864 k-points, bands at 207 k-points, spin-polarised): 27 s on 16 vCPUs (Intel Xeon).", "Together these used 36 vCPU-minutes."]}}